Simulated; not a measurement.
{"formula": "SrLa4Al5", "space_group": "P4/mmm", "property": "relaxed structure and formation energy", "method": {"name": "r²SCAN", "program": "dft", "known_error": "On alloys and other crystals with few anions or none in our tests, it missed measured formation enthalpies by 0.05 eV per atom and volumes by 1.5% on average. Its competing phases and elements may have used any of our builds. Put on one zero, their energies agreed within 0.13 meV per atom in nine of ten, but about one magnetic run in fifty ended in another state."}, "notes": ["The hull is built from a list of measured and predicted phases of these elements, in the same method. Most of those were relaxed by a learned potential and then loosely by DFT, which in a few left the potential's cell as it was.", "The states at the Fermi level are averaged over about 0.1 eV.", "A label such as La1 counts that element's sites, in the structure's order.", "The formation energy is relative to fcc Sr (ferromagnetic in r²SCAN, unlike the real metal; the moments lower that metal by about 8 meV per Sr atom), double hcp La and fcc Al.", "Our list of phases has no other structure of this formula, so none was compared."], "values": {"formation_energy_eV_per_atom": -0.315, "energy_above_hull_meV_per_atom": 127, "cohesive_energy_eV_per_atom": 3.86, "band_gap_eV": 0.0, "states_at_fermi_level_per_eV_per_atom": 0.47, "unenhanced_sommerfeld_coefficient_mJ_per_K2_per_mol_of_atoms": 1.11, "density_g_per_cm3": 4.56, "volume_Å3_per_atom": 28.34, "magnetic_order": "none", "dimensions_of_bonding": 3, "is_polar": false, "nearest_neighbours_Å": {"La–Al": 3.28, "Sr–Al": 3.42}, "neighbours": {"Sr": "8 Al at 3.42 Å, 4 Sr at 3.84 Å and 2 La at 3.92 Å", "La1": "8 Al (4 at 3.28 and 4 at 3.33 Å), 5 La (1 at 3.82 and 4 at 3.84 Å) and 1 Sr at 3.92 Å", "La2": "8 Al (4 at 3.30 and 4 at 3.31 Å) and 6 La (1 at 3.78, 1 at 3.82 and 4 at 3.84 Å)", "Al1": "8 La at 3.31 Å", "Al2": "4 La at 3.28 Å and 4 Sr at 3.42 Å", "Al3": "8 La (4 at 3.30 and 4 at 3.33 Å)"}, "shortest_distances_of_other_pairs_Å": {"Al–Al": 3.77}, "lowest_mixture_of_other_formulas": [{"formula": "LaAl", "space_group": "Cmcm", "share_of_atoms": 0.6, "formation_energy_eV_per_atom": -0.466, "structure_is_from": "the Materials Project"}, {"formula": "LaAl2", "space_group": "Fd-3m", "share_of_atoms": 0.3, "formation_energy_eV_per_atom": -0.541, "structure_is_from": "the Materials Project"}, {"formula": "Sr", "share_of_atoms": 0.1}], "energy_above_that_mixture_meV_per_atom": 127}, "structure": {"cell": {"a": 3.837, "c": 19.248}, "sites": [["Sr", "1a", 0, 0, 0], ["La", "2g", 0, 0, 0.2036], ["La", "2g", 0, 0, 0.4019], ["Al", "1d", 0.5, 0.5, 0.5], ["Al", "2h", 0.5, 0.5, 0.1081], ["Al", "2h", 0.5, 0.5, 0.3039]], "relaxed_in": "r²SCAN", "before_relaxation": {"source": "a guess, made by putting other elements into a known structure and scaling its cell", "space_group": "P4/mmm", "cell": {"a": 3.779, "c": 19.063}, "sites": [["Sr", "1a", 0, 0, 0], ["La", "2g", 0, 0, 0.2101], ["La", "2g", 0, 0, 0.4039], ["Al", "1d", 0.5, 0.5, 0.5], ["Al", "2h", 0.5, 0.5, 0.118], ["Al", "2h", 0.5, 0.5, 0.3082]]}}, "notes_on_the_results": {"notes": ["DFT reaches this structure both by itself and after a learned potential has taken the relaxation's first steps. No distortion of lower symmetry was looked for, except any that an order of spins or orbitals brings, so the crystal may be unstable against one.", "No lower state came from starting with parallel or opposed spins."]}, "run_times": {"relaxation_and_ground_state": ["The learned potential PET-MAD, first guess at the structure, which DFT may not use (10 atoms): 16 s on 4 vCPUs (AMD EPYC).", "r²SCAN single point, 11 runs (10 atoms): from 9 s (128 k-points, light settings) to 30 s (128 k-points, spin-polarised, light settings) on 4 vCPUs (AMD EPYC), summing to 3.2 min.", "r²SCAN single point, 5 runs (20 atoms, spin-polarised, light settings): from 8 s (81 k-points) to 14 s (98 k-points) on 16 vCPUs (AMD EPYC), summing to 51 s.", "r²SCAN relaxation, 2 runs (10 atoms, 5 steps): 11 s (128 k-points) and 13 s (324 k-points) on 16 vCPUs (AMD EPYC).", "r²SCAN relaxation (10 atoms, 50 k-points, 4 steps): 11 s on 4 vCPUs (AMD EPYC).", "r²SCAN single point with band energies (10 atoms, 162 k-points, bands at 111 k-points): 11 s on 16 vCPUs (AMD EPYC).", "Together these used 38 vCPU-minutes."]}}